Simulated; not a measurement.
{"formula": "CoIrPt14", "space_group": "Amm2", "property": "orbital make-up of the electronic states", "method": {"name": "r²SCAN, with Löwdin's projections of the states", "program": "our DFT code", "known_error": "In our tests on 61 crystals, our DFT code and VASP agreed within 0.05 eV on a centre and 1 point on a share nine times in ten, but another choice of orbitals often changes a share by 10 to 60% of itself, and typically moves a centre by 0.1 eV, or by 0.3 for an early metal's d and 0.7 for a metal's p."}, "notes": ["Our DFT code projects the states on free atoms' orbitals, made orthogonal by Löwdin's method, and our own script averages over energy, so counts and shares are approximate.", "A shell's centre is the mean energy of the middle 80% of its filled states, over all its element's atoms, and its marks are the means around their 10% and 90% points. Its count includes its share of the bonds, so a formally empty shell has one too.", "Energies are from the Fermi level, and states are counted down to −12 eV. A shell may have gaps between its marks, so its centre is a mean and needn't be a level. Weight in a distant band can pull a mark far out, and the centre too.", "Densities of states are of both spins, and are converged to about 5%, except beside narrow peaks and in dips. Those at the Fermi level are averaged over about 0.1 eV, so beside a steep edge they take in its tail.", "The rest of the states lies in shells that aren't named, such as most elements' outer s, or in no orbital, as between the atoms. Most metals' empty p shells aren't projected on, so their neighbours' counts and shares take in part of that weight.", "These states are calculated without spin–orbit coupling, which would split Ir 5d and Pt 5d.", "The remaining notes are on the crystal's structure and ground state.", "r²SCAN puts the magnetic metals Cr, Fe and Co too low in energy beside many of their compounds, so one that has been made can seem unstable, most of all where that element is among its competing phases.", "r²SCAN can give a metal moments that are too large, or that the real one lacks, and can choose the wrong order."], "values": {"filled_shells": {"Co 3d": {"electrons_per_atom": 7.5, "centre_eV": -3.03, "lower_mark_eV": -5.3, "upper_mark_eV": -0.7}, "Ir 5d": {"electrons_per_atom": 7.9, "centre_eV": -3.3, "lower_mark_eV": -6.3, "upper_mark_eV": -0.5}, "Pt 5d": {"electrons_per_atom": 8.9, "centre_eV": -3.5, "lower_mark_eV": -6.3, "upper_mark_eV": -0.7}}, "states_at_the_fermi_level_per_eV_per_atom": 1.39, "mean_states_per_eV_per_atom_in_ranges_from_the_fermi_level": {"−1.5 to 0 eV": 1.26, "−0.3 to 0 eV": 1.41, "0 to 0.3 eV": 1.18, "0 to 1.5 eV": 0.66}, "shares_at_the_fermi_level_percent": {"Pt 5d": 82, "Ir 5d": 8, "Co 3d": 5, "the rest": 5}, "states_at_the_fermi_level_per_eV_per_atom_of_its_element": {"Co 3d": 1.12, "Ir 5d": 1.77, "Pt 5d": 1.31}}, "structure": {"cell": {"a": 9.157, "b": 5.51, "c": 9.574}, "sites": [["Co", "2a", 0, 0, 0], ["Ir", "2a", 0, 0, 0.4952], ["Pt", "2b", 0.5, 0, 0.1622], ["Pt", "2b", 0.5, 0, 0.6636], ["Pt", "4c", 0.2468, 0, 0.8299], ["Pt", "4c", 0.2475, 0, 0.3299], ["Pt", "4d", 0, 0.2507, 0.2489], ["Pt", "4e", 0.5, 0.2502, 0.9134], ["Pt", "8f", 0.2415, 0.2486, 0.0776]], "relaxed_in": "r²SCAN", "starting_structure": "a calculated one from the Alexandria database"}, "ground_state": {"method": "r²SCAN", "program": "our DFT code", "energy_above_hull_meV_per_atom": 63, "magnetic_order": "ferromagnetic"}, "notes_on_the_results": {"notes": ["Within 1.5 eV of the Fermi level the density of states, per eV and atom and averaged over about 0.1 eV, is highest (1.41) at −0.10 eV. Within 1.5 eV of the Fermi level it is lowest (0.30) at the upper end of that range."]}, "run_times": {"this_property": ["Our DFT code, r²SCAN single point with density of states (16 atoms, 256 k-points, 1,372-point k-mesh for the density of states, spin-polarised): 8.3 min on 16 vCPUs (Intel Xeon)."]}}